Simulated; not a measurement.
{"molecule": "Lu(OH)", "what": "How hydroxolutetium ionises, takes up an electron and breaks into ions, in the gas", "formula": "HLuO", "ligands": {"OH": "hydroxo"}, "about": "Each species is calculated as one molecule in vacuum, in its lowest form found. Molecules are chosen to fill series, and some have never been made.", "series": ["The ions of M(OH), in the gas", "The ions of LuX, in the gas", "The ions of Lu(OH)ₙ, in the gas", "Ions by the loss of OH from M(OH), in the gas", "Ions by the loss of X from LuX, in the gas", "Ions by the loss of OH from Lu(OH)ₙ, in the gas"], "method": {"program": "PySCF 2.15.1, with density fitting. Our own code converges most of its orbitals, by direct minimisation, moves the atoms, and does some of its sums in a faster order.", "structures": "Relaxed in ωB97X-D3(BJ) and def2-TZVP (def2-SVP on C and H past 12 atoms), with core potentials beyond Kr, and with diffuse s and p functions for an anion. Differences of its forces gave the harmonic vibrations. Hirshfeld's charges and spins rest on spherical, spin-restricted Hartree–Fock atoms in their ground configurations, with fractional fillings.", "search": "A neutral's shapes, conformers and spins were searched with the learned potential OrbMol-v2, and then with DFT. Each ion was relaxed in its likely spins, first in def2-SVP, from the neutral's structure, from forms that the potential proposed and, with up to 8 atoms, from stretched and bent ones. It's the lowest form that any start reached, even if its bonds changed. Other isomers weren't searched for, and may lie lower.", "energies": "Differences of single points on those structures, with all electrons and scalar relativity (X2C), in x2c-TZVPPall with diffuse s, p and d functions (on H, x2c-TZVPall with a diffuse s). Each electronic state is the lowest found in ωB97X-D3(BJ), and the other methods start from it. Open shells are unrestricted, and so is a singlet where that was found to lower it. The main method is ωB97M-V, whose VV10 term is added after convergence, and B2GP-PLYP is a double hybrid. Each species has the spin that is lowest in ωB97M-V, unless all three other functionals put another lower. PBE0, and r²SCAN more so, tend to spread a hole or an extra electron too widely, which makes such ions too stable. An anion counts only if it holds its electron, in ωB97M-V and at its own structure, since the energy of one that doesn't depends on the basis.", "CCSD(T)": "On BHandHLYP's determinant of the same state, in x2c-QZVPPall with diffuse s to f functions (on H, x2c-TZVPPall with diffuse s and p). The empty orbitals are cut to the natural ones with fillings over about 10⁻⁴, and MP2 adds the rest. The valence is correlated, with the outer core of groups 1 to 12 and the filled d shell of groups 13 and 14. It isn't extrapolated to a complete basis.", "shared_terms": "Every method's value includes the same spin–orbit shift, from two-component X2C with Boettger's screening, in a split-valence basis, with 30% exact and 70% non-collinear Slater exchange, whose spin part is scaled where a transition metal's spin would otherwise change. In tests that scaling itself lowered a state by up to 0.14 eV (2% of an ionisation energy), and which states had it isn't recorded. The shift can also miss much of a degenerate level's lowering, which matters most in small radicals of heavy metals. Adiabatic values and thresholds are for 0 K, with the same unscaled zero-point energies. Vertical ones have none. An affinity is positive where the anion lies below the neutral.", "neutrals_whose_search_was_refined_in_PBE0-D3(BJ)_in_dft": ["OH"]}, "checks_against_measurements": ["On 24 measured vertical ionisation energies of transition metals' compounds (d⁰ and d¹⁰ halides and oxides, metallocenes and two carbonyls), ωB97M-V is off by a mean of 0.22 eV (2.3%), which passes the limit of 5% that was set beforehand, as do its trends. It had no case like this one, so this counts as unchecked.", "On 23 measured adiabatic ionisation energies of transition metals' compounds (small oxides, carbonyls, Cp compounds and three monofluorides), ωB97M-V is off by a mean of 0.22 eV (2.9%), which passes the limit of 5% that was set beforehand, as do its trends. It had no case like this one, so this counts as unchecked.", "On 16 measured thresholds of dissociative ionisation (of halomethanes, three hydrides and three carbonyls), ωB97M-V is off by a mean of 0.25 eV (2.1%), which passes the limit of 3% that was set beforehand, as do its trends. It had no case like this one, so this counts as unchecked.", "Vertical affinities and the other thresholds have no check of their own."], "check_of_the_search": "120 of these molecules, of up to 25 atoms, were drawn at random and calculated again from other starts, with twice the search. Of 63 main-group ones, 59 kept their ionisation energies and adiabatic affinity within 0.05 eV (about 0.5% of an ionisation energy), and in 1 a value changed by over 0.2 eV or only one search found the ion. Of 57 with a transition metal, 54 kept their ionisation energies and adiabatic affinity within 0.05 eV (about 0.5% of an ionisation energy), and in none a value changed by over 0.2 eV or only one search found the ion.", "check_in_a_second_code": "Psi4 1.11 repeated ωB97M-V's single points for 56 small molecules drawn at random, from its own first guess and with no search for the electronic state. Of 99 adiabatic ionisation energies and affinities, 88 agree within 0.02 eV (about 0.2% of an ionisation energy, or 1% of an affinity), and 9 differ by over 0.1 eV. In 8 of those Psi4's total energies are the higher, as they would be if it stopped in a higher state. The median difference is 0.3 meV. ", "doubts": ["One determinant may give only part of the spin–orbit lowering of the free Lu, so thresholds that produce it may be too high."], "ionisation": {"vertical_ionisation_energy": {"eV": {"ωB97M-V": 6.8, "PBE0-D3(BJ)": 6.58, "r²SCAN-D4": 6.45, "B2GP-PLYP-D3(BJ)": 6.59, "CCSD(T)": 6.67}, "agreement": "They agree on its sign, and span 0.35 eV (5% of ωB97M-V's).", "of_which_eV": {"spin–orbit": 0.0}}, "adiabatic_ionisation_energy": {"eV": {"ωB97M-V": 6.77, "PBE0-D3(BJ)": 6.52, "r²SCAN-D4": 6.39, "B2GP-PLYP-D3(BJ)": 6.57, "CCSD(T)": 6.66}, "agreement": "They agree on its sign, and span 0.38 eV (6% of ωB97M-V's).", "of_which_eV": {"zero-point": 0.02, "spin–orbit": 0.0}}, "the_ion's_relaxation_from_the_neutral's_structure_in_ωB97M-V_eV": -0.05, "the_orbital_that_is_emptied_in_ωB97M-V": {"percent_on": {"Lu 6s": 89, "beyond the free atoms' filled and partly filled shells": 6}, "rms_radius_Å": 2.1, "without_that_electron_it_is_a": "doublet"}}, "attachment": {"notes": ["At the neutral's structure, Lu(OH)⁻ isn't bound in these calculations, so no vertical affinity is given.", "The lowest form found of Lu(OH)⁻ doesn't hold its electron in ωB97M-V."]}, "breaking": {"a_threshold_is": "The least energy that an electron has to bring, for two parts at rest in their lowest forms. An ion can appear later than that, since no barrier or rate of breaking is calculated, and attachment happens only at the molecule's resonances, which aren't calculated either. A negative threshold means that the step gives out energy. To break a bond into neutrals or an ion pair, an electron usually has to excite the molecule first, which can take several eV more than the energy given. Only the breaks that are listed were calculated, and another, such as one within a ligand or the loss of H2 or HX, may need less.", "breaks": [{"parts": [{"species": "Lu", "name": "lutetium atom", "spins": {"Lu": "doublet", "Lu⁺": "singlet"}, "in_ωB97M-V_eV": {"adiabatic ionisation energy": 5.27}, "notes": ["The lowest form found of Lu⁻ doesn't hold its electron in ωB97M-V."]}, {"species": "OH", "name": "hydroxyl radical", "spins": {"OH": "doublet", "OH⁺": "triplet", "OH⁻": "singlet"}, "in_ωB97M-V_eV": {"adiabatic ionisation energy": 12.98, "adiabatic electron affinity": 1.7}}], "thresholds": [{"bond dissociation energy at 0 K": "Lu(OH) → Lu + OH", "eV": {"ωB97M-V": 6.0, "PBE0-D3(BJ)": 5.84, "r²SCAN-D4": 5.82, "B2GP-PLYP-D3(BJ)": 6.11, "CCSD(T)": 6.06}, "agreement": "They agree on its sign, and span 0.29 eV (5% of ωB97M-V's).", "of_which_eV": {"zero-point": -0.1, "spin–orbit": -0.12}}, {"dissociative ionisation": "e⁻ + Lu(OH) → Lu⁺ + OH + 2 e⁻", "eV": {"ωB97M-V": 11.27, "PBE0-D3(BJ)": 11.39, "r²SCAN-D4": 11.7, "B2GP-PLYP-D3(BJ)": 11.26, "CCSD(T)": 11.27}, "agreement": "They agree on its sign, and span 0.44 eV (4% of ωB97M-V's).", "of_which_eV": {"zero-point": -0.1, "spin–orbit": 0.03}, "dissociation_energy_of_Lu(OH)⁺_into_these_in_ωB97M-V_eV": 4.5}, {"dissociative ionisation": "e⁻ + Lu(OH) → Lu + OH⁺ + 2 e⁻", "eV": {"ωB97M-V": 18.98, "PBE0-D3(BJ)": 18.8, "r²SCAN-D4": 18.81, "B2GP-PLYP-D3(BJ)": 19.04, "CCSD(T)": 18.98}, "agreement": "They agree on its sign, and span 0.24 eV (1% of ωB97M-V's).", "of_which_eV": {"zero-point": -0.14, "spin–orbit": -0.12}, "dissociation_energy_of_Lu(OH)⁺_into_these_in_ωB97M-V_eV": 12.21}, {"dissociative attachment": "e⁻ + Lu(OH) → Lu + OH⁻", "eV": {"ωB97M-V": 4.3, "PBE0-D3(BJ)": 4.26, "r²SCAN-D4": 4.2, "B2GP-PLYP-D3(BJ)": 4.37, "CCSD(T)": 4.28}, "agreement": "They agree on its sign, and span 0.17 eV (4% of ωB97M-V's).", "of_which_eV": {"zero-point": -0.09, "spin–orbit": -0.12}}, {"ion pair": "e⁻ + Lu(OH) → Lu⁺ + OH⁻ + e⁻", "eV": {"ωB97M-V": 9.57, "PBE0-D3(BJ)": 9.81, "r²SCAN-D4": 10.08, "B2GP-PLYP-D3(BJ)": 9.52, "CCSD(T)": 9.49}, "agreement": "They agree on its sign, and span 0.59 eV (6% of ωB97M-V's).", "of_which_eV": {"zero-point": -0.09, "spin–orbit": 0.03}}]}], "notes": ["In ωB97M-V the lowest dissociative ionisation here is e⁻ + Lu(OH) → Lu⁺ + OH + 2 e⁻, at 11.27 eV. It's the lowest in the other methods too."]}, "structures": [{"species": "Lu(OH)", "spin": "singlet", "spins_relaxed": ["singlet", "triplet"], "starts_relaxed": {"by the learned potential": 18, "by DFT": 10}, "in_ωB97X-D3(BJ)": {"parts": [{"part": "Lu", "count": 1, "Hirshfeld_charge_e": 0.28}, {"part": "OH", "count": 1, "distances_Å": {"Lu–O": 1.933}, "Hirshfeld_charge_e": -0.28}], "zero_point_energy_eV": 0.327, "harmonic_wavenumbers_cm⁻¹": "303 318 654 4005", "atoms_Å": "Lu 0.000 0.000 0.000; O -0.349 1.284 -1.402; H -0.519 1.915 -2.095"}}, {"species": "Lu(OH)⁺", "spin": "doublet", "⟨S²⟩_in_ωB97M-V": 0.75, "starts_relaxed": {"by the learned potential": 14, "by DFT": 5}, "in_ωB97X-D3(BJ)": {"parts": [{"part": "Lu", "count": 1, "Hirshfeld_charge_e": 1.17, "Hirshfeld_spin": 0.98}, {"part": "OH", "count": 1, "distances_Å": {"Lu–O": 1.869}, "Hirshfeld_charge_e": -0.17, "Hirshfeld_spin": 0.02}], "zero_point_energy_eV": 0.349, "harmonic_wavenumbers_cm⁻¹": "463 476 762 3929", "atoms_Å": "Lu 0.000 0.000 0.000; O -0.316 1.253 1.351; H -0.474 1.895 2.046"}}], "run_times": ["search over shapes, conformers and spins, with the learned potential OrbMol-v2 (3 atoms): 15 s on 4 vCPUs (AMD EPYC).", "ωB97X-D3(BJ) relaxations of a neutral species, with its vibrations, and its single points in four functionals and with spin–orbit coupling, and its ions at that structure, its Hartree–Fock orbitals and its dipole in small fields, in PySCF, 3 runs (1 to 3 atoms): 21 to 409 s each on 4 vCPUs (AMD EPYC).", "CCSD(T) in a quadruple-zeta basis, in PySCF, 7 runs (1 to 3 atoms): 8 to 101 s each on 4 vCPUs (AMD EPYC).", "search over the ions' shapes, conformers and spins, with the learned potential OrbMol-v2 (3 atoms): 16 s on 4 vCPUs (AMD EPYC).", "ωB97X-D3(BJ) relaxations of a cation, with its vibrations, and its single points in four functionals and with spin–orbit coupling, in PySCF, 3 runs (1 to 3 atoms): 16 to 271 s each on 4 vCPUs (AMD EPYC).", "ωB97X-D3(BJ) relaxations of an anion, in PySCF, 2 runs (1 to 3 atoms): 185 to 471 s each on 4 vCPUs (AMD EPYC).", "ωB97X-D3(BJ) relaxations of an anion, with its vibrations, and its single points in four functionals and with spin–orbit coupling, in PySCF (2 atoms): 16 s on 4 vCPUs (AMD EPYC)."]}